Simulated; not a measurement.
{"conductor": "W (bcc)", "boundary": "Σ3 (112)[1-10] symmetric tilt boundary (the coherent twin)", "disorientation_deg": 60.0, "guest": "Cu", "series": ["The resistance that guests add to the Σ3 (112)[1-10] symmetric tilt boundary of W (bcc)", "The resistance that Cu adds to conductors' grain boundaries"], "method": "Landauer transmission at zero bias between two semi-infinite perfect crystals, from plane-wave PAW DFT in our DFT code, in r²SCAN, PBEsol, LAK (the meta-GGA of Lebeda, Aschebrock and Kümmel) and PBEsol+SOC (with spin–orbit coupling), all on one structure. The junction's potential comes from a slab of 39 atoms, with about 15 Å or more of each crystal, k-points that span 38 Å or more, a Gaussian smearing of 0.1 eV and no search for lower electronic states. Each crystal's potential comes from a bulk run of its own. The plane waves fade out smoothly around 450 eV in r²SCAN, 360 eV in PBEsol, 570 eV in LAK and 360 eV in PBEsol+SOC. The conductance per area, G, is averaged over the electrons' energies at 300 K, with the atoms at rest, and is summed over 2,773 inequivalent k-points in r²SCAN, which the program refined. With G₁ and G₂ the perfect crystals' ballistic conductances, the specific resistance is 1/G − (1/G₁ + 1/G₂)/2, a formula that takes the arriving electrons' directions to be randomised. 1 fΩ m² is 10⁻¹⁵ Ω m². Those sizes and methods are of the cell with 8.13 guests per nm². The clean boundary has the same cutoffs, in its own repeat.", "structure_found_by": "The clean boundary is flat, ordered and at 0 K. 3,727 trials on interatomic potentials, ranked by the learned potential PET-MAD, proposed its forms. r²SCAN relaxed the best in a periodic bicrystal, whose boundaries are about 13 Å apart, and this is the lowest that ended soundly, or the simplest that ties with it. It was then set between two perfect crystals at r²SCAN's lattice, which were held at the offset of that bicrystal's grains, and r²SCAN relaxed the 19 Å between them again, in a slab with about 7 Å or more of each. At 1.36 guests per nm², a learned potential proposed the guest's sites, r²SCAN relaxed 3 of them, and the lowest sound one was taken. Each denser cell starts from that site in a smaller repeat, with no new search, so it needn't be the lowest form at its coverage, and whether it would form wasn't calculated. Every cell was relaxed as a bicrystal with guests at one of its two boundaries, whose grains could part and slide, and then between perfect crystals as the clean one was. The guests are an ordered array, and not a random one. The dilute guest had no moment over 0.1 μB, so no cell has spin.", "tests": "On 15 ordered grain boundaries in 11 conductors, 25 Å of each crystal in the slab changed the resistance by at most 0.5%. Relaxing a region about 10 Å thicker around each of those boundaries changed its resistance by at most 2%. As a second code, SIESTA with TBtrans repeated 200 of our smaller ordered boundaries in PBEsol, on the same structures and by the same formula. Of those, 95 had a guest, and 183 were drawn at random. It gave no result on 2 more. Our DFT code's whole resistance differed from SIESTA's by a median 1.3%, and by at most 20%. In seven null tests, in which the guest was the host's own atom in a shaken supercell, the resistance came within 1.5% of the clean boundary's, and our margin for a real change is twice that. Without the refined run, what the guests add in the main method moved by a median 0.2% of the clean boundary's resistance, and by at most 3%, in 51 cells of 19 cases. A null test at copper's coherent twin was then 3.6% off, so without that run the margin is 7% at a boundary that reflects under a tenth.", "lab_check": "We found no usable measurement of what a known amount of an impurity adds to a boundary's resistance. On elemental metals' clean boundaries this method missed its lab check, as in earlier studies, since real polycrystals resisted up to several times as much.", "the_dilute_site": {"about": "In r²SCAN, PBEsol and RPBE, on r²SCAN's structures, scaled to each method's lattice, at a fixed length and at 0 K. A negative energy favours the boundary over the guest's lowest site in the bulk. In 20 tests, twice the area moved such an energy by about 0.04 eV on average (3 to 6% of the mean size), and by 0.2 eV at most. The lab check above isn't of these energies.", "sort": "in place of W", "distance_from_the_boundary's_plane_A": 1.41, "segregation_energy_eV": {"r²SCAN": -0.45, "PBEsol": -0.38, "RPBE": -0.37}}, "by_coverage": [{"guests_per_nm2": 1.36, "guests'_spacing_along_their_rows_and_between_those_A": [9.0, 8.2], "doubts": ["Some of these results are doubtful; see the notes after them."], "results": {"r²SCAN": {"specific_resistance_fOhm_m2": 1.14, "conductance_per_fOhm_m2": 0.429, "perfect_crystal's_ballistic_conductance_per_fOhm_m2": 0.838, "percent_of_channels_reflected": 48.8, "program's_estimate_of_the_k_sum's_error_in_the_conductance_percent": 0.9}, "PBEsol": {"specific_resistance_fOhm_m2": 1.06, "conductance_per_fOhm_m2": 0.4655, "perfect_crystal's_ballistic_conductance_per_fOhm_m2": 0.921, "percent_of_channels_reflected": 49.5, "program's_estimate_of_the_k_sum's_error_in_the_conductance_percent": 0.8}, "LAK": {"specific_resistance_fOhm_m2": 1.35, "conductance_per_fOhm_m2": 0.3678, "perfect_crystal's_ballistic_conductance_per_fOhm_m2": 0.731, "percent_of_channels_reflected": 49.7, "program's_estimate_of_the_k_sum's_error_in_the_conductance_percent": 0.8}, "PBEsol+SOC": {"specific_resistance_fOhm_m2": 1.27, "conductance_per_fOhm_m2": 0.3919, "perfect_crystal's_ballistic_conductance_per_fOhm_m2": 0.782, "percent_of_channels_reflected": 49.9, "program's_estimate_of_the_k_sum's_error_in_the_conductance_percent": 0.9}}, "clean_boundary's_specific_resistance_fOhm_m2": {"r²SCAN": 0.995, "PBEsol": 0.964, "LAK": 1.11, "PBEsol+SOC": 1.19}, "added_resistance_fOhm_m2": {"r²SCAN": 0.143, "PBEsol": 0.099, "LAK": 0.24, "PBEsol+SOC": 0.08}, "added_as_percent_of_the_clean": {"r²SCAN": 14, "PBEsol": 10, "LAK": 22, "PBEsol+SOC": 7}, "agreement": "All 4 methods with a value have it raise the resistance, by 7% to 22%.", "in_r²SCAN": {"guest's_neighbours_within_1.25_times_its_shortest_bonds_A": {"W": [2.68, 2.69, 2.7, 2.71, 2.74, 2.75, 2.81, 2.81, 3.07, 3.1, 3.1, 3.17, 3.17]}, "widening_over_the_clean_boundary_A": -0.03, "grains'_slide_from_the_start_A": 0.01, "largest_change_in_a_distance_under_3.5_A_from_the_start_A": 0.01, "guest's_Bader_charge_e": -0.3}, "notes_on_the_results": {"doubts": ["The methods differ by more than twofold on what the guest adds, so its size is unsettled.", "In r²SCAN and PBEsol and LAK and PBEsol+SOC this cell or the clean one lacks the second, refined self-consistent run, so their difference is less sure.", "In the transmission's longer slab r²SCAN leaves a force of 0.12 eV/Å on a relaxed atom."]}}, {"guests_per_nm2": 2.71, "guests'_spacing_along_their_rows_and_between_those_A": [5.3, 7.0], "doubts": ["Some of these results are doubtful; see the notes after them."], "results": {"r²SCAN": {"specific_resistance_fOhm_m2": 1.26, "conductance_per_fOhm_m2": 0.407, "perfect_crystal's_ballistic_conductance_per_fOhm_m2": 0.838, "percent_of_channels_reflected": 51.4, "program's_estimate_of_the_k_sum's_error_in_the_conductance_percent": 0.7}, "PBEsol": {"specific_resistance_fOhm_m2": 1.18, "conductance_per_fOhm_m2": 0.4419, "perfect_crystal's_ballistic_conductance_per_fOhm_m2": 0.921, "percent_of_channels_reflected": 52.0, "program's_estimate_of_the_k_sum's_error_in_the_conductance_percent": 0.7}, "LAK": {"specific_resistance_fOhm_m2": 1.54, "conductance_per_fOhm_m2": 0.3439, "perfect_crystal's_ballistic_conductance_per_fOhm_m2": 0.732, "percent_of_channels_reflected": 53.0, "program's_estimate_of_the_k_sum's_error_in_the_conductance_percent": 0.6}, "PBEsol+SOC": {"specific_resistance_fOhm_m2": 1.43, "conductance_per_fOhm_m2": 0.3687, "perfect_crystal's_ballistic_conductance_per_fOhm_m2": 0.781, "percent_of_channels_reflected": 52.8, "program's_estimate_of_the_k_sum's_error_in_the_conductance_percent": 0.8}}, "clean_boundary's_specific_resistance_fOhm_m2": {"r²SCAN": 0.995, "PBEsol": 0.964, "LAK": 1.11, "PBEsol+SOC": 1.19}, "added_resistance_fOhm_m2": {"r²SCAN": 0.268, "PBEsol": 0.213, "LAK": 0.44, "PBEsol+SOC": 0.24}, "added_as_percent_of_the_clean": {"r²SCAN": 27, "PBEsol": 22, "LAK": 39, "PBEsol+SOC": 20}, "agreement": "All 4 methods with a value have it raise the resistance, by 20% to 39%.", "in_r²SCAN": {"guest's_neighbours_within_1.25_times_its_shortest_bonds_A": {"W": [2.68, 2.68, 2.7, 2.71, 2.74, 2.75, 2.8, 2.83, 3.03, 3.1, 3.11, 3.17, 3.18]}, "widening_over_the_clean_boundary_A": -0.07, "grains'_slide_from_the_start_A": 0.01, "largest_change_in_a_distance_under_3.5_A_from_the_start_A": 0.05, "guest's_Bader_charge_e": -0.29}, "notes_on_the_results": {"doubts": ["In r²SCAN and PBEsol and LAK and PBEsol+SOC this cell or the clean one lacks the second, refined self-consistent run, so their difference is less sure.", "In the transmission's longer slab r²SCAN leaves a force of 0.11 eV/Å on a relaxed atom."]}}, {"guests_per_nm2": 8.13, "guests'_spacing_along_their_rows_and_between_those_A": [2.7, 4.5], "doubts": ["Some of these results are doubtful; see the notes after them."], "results": {"r²SCAN": {"specific_resistance_fOhm_m2": 1.23, "conductance_per_fOhm_m2": 0.4136, "perfect_crystal's_ballistic_conductance_per_fOhm_m2": 0.839, "percent_of_channels_reflected": 50.7, "program's_estimate_of_the_k_sum's_error_in_the_conductance_percent": 0.6}, "PBEsol": {"specific_resistance_fOhm_m2": 1.15, "conductance_per_fOhm_m2": 0.4482, "perfect_crystal's_ballistic_conductance_per_fOhm_m2": 0.921, "percent_of_channels_reflected": 51.3, "program's_estimate_of_the_k_sum's_error_in_the_conductance_percent": 0.7}, "LAK": {"specific_resistance_fOhm_m2": 1.55, "conductance_per_fOhm_m2": 0.3434, "perfect_crystal's_ballistic_conductance_per_fOhm_m2": 0.732, "percent_of_channels_reflected": 53.1, "program's_estimate_of_the_k_sum's_error_in_the_conductance_percent": 0.6}, "PBEsol+SOC": {"specific_resistance_fOhm_m2": 1.34, "conductance_per_fOhm_m2": 0.3824, "perfect_crystal's_ballistic_conductance_per_fOhm_m2": 0.782, "percent_of_channels_reflected": 51.1, "program's_estimate_of_the_k_sum's_error_in_the_conductance_percent": 0.8}}, "clean_boundary's_specific_resistance_fOhm_m2": {"r²SCAN": 0.995, "PBEsol": 0.964, "LAK": 1.11, "PBEsol+SOC": 1.19}, "added_resistance_fOhm_m2": {"r²SCAN": 0.23, "PBEsol": 0.182, "LAK": 0.44, "PBEsol+SOC": 0.15}, "added_as_percent_of_the_clean": {"r²SCAN": 23, "PBEsol": 19, "LAK": 40, "PBEsol+SOC": 12}, "agreement": "All 4 methods with a value have it raise the resistance, by 12% to 40%.", "in_r²SCAN": {"guest's_neighbours_within_1.25_times_its_shortest_bonds_A": {"W": [2.58, 2.63, 2.63, 2.81, 2.88, 2.88, 2.88, 2.92, 2.92], "Cu": [2.74, 2.74]}, "widening_over_the_clean_boundary_A": -0.22, "grains'_slide_from_the_start_A": 0.07, "largest_change_in_a_distance_under_3.5_A_from_the_start_A": 0.4, "guest's_Bader_charge_e": -0.22}, "notes_on_the_results": {"doubts": ["The methods differ by more than twofold on what the guest adds, so its size is unsettled.", "In r²SCAN and PBEsol and LAK and PBEsol+SOC this cell or the clean one lacks the second, refined self-consistent run, so their difference is less sure.", "In the transmission's longer slab r²SCAN leaves a force of 0.12 eV/Å on a relaxed atom."]}}], "the_boundary": {"about": "In r²SCAN, for the clean boundary in the periodic bicrystal. A bond joins atoms within 3.83 Å. An atom is disturbed if its neighbours lie, as a root mean square, over a tenth of the shortest bond from their places in either grain.", "lattice_constants_A": [3.169, 3.169, 3.169], "energy_J_m2": 0.831, "excess_volume_A3_per_A2": 0.09, "repeat's_area_A2": 12.3, "the_boundary's_plane_is": "a mirror", "disturbed_atoms_per_nm2": 24.4, "net_bonds_missing_per_nm2": 8.1, "shortest_distances_A": {"bicrystal": {"W–W": 2.72}, "bulk": {"W–W": 2.74}}}, "structure_at_8.13_guests_per_nm2": {"guest's_place_among_the_atoms_between_counted_from_0": 6, "repeat_in_the_plane_A": [[4.4816, 0.0, 0.0], [0.0, 2.7444, 0.0]], "lower_crystal": {"fills_the_heights_below_A": 3.287, "vectors_A": [[0.0, 2.7444, 0.0], [-4.4816, 0.0, 0.0], [2.2408, -0.9148, 1.2937]], "atoms_A": [["W", 2.243, 1.352, 6.521]]}, "atoms_between_A": [["W", 2.243, 0.44, 3.935], ["W", 0.002, 2.269, 5.221], ["W", 2.242, 1.348, 6.524], ["W", 0.001, 0.439, 7.801], ["W", 2.242, 2.27, 9.134], ["W", 0.001, 1.306, 10.328], ["Cu", 2.242, 0.83, 11.625], ["W", 0.0, 2.245, 12.861], ["W", 2.241, 0.381, 14.164], ["W", 0.0, 1.307, 15.457], ["W", 2.241, 2.21, 16.74], ["W", 0.0, 0.387, 18.041], ["W", 2.24, 1.292, 19.333], ["W", -0.001, 2.208, 20.629], ["W", 2.24, 0.383, 21.918]], "upper_crystal": {"fills_the_heights_above_A": 22.566, "vectors_A": [[0.0, -2.7444, 0.0], [4.4816, 0.0, 0.0], [-2.2408, 0.9148, 1.2937]], "atoms_A": [["W", 2.24, 1.291, 19.331]]}}, "run_times": ["r²SCAN relaxation between two leads, in our DFT code, 2 runs (25 atoms): 31 to 84 s each on 16 vCPUs (AMD EPYC, AMD EPYC 9755).", "r²SCAN relaxation of a bicrystal and its third vector, in our DFT code, 2 runs (120 atoms): 101 to 160 s each on 32 vCPUs (AMD EPYC 9755, Intel Xeon).", "r²SCAN relaxation between two leads, in our DFT code, 2 runs (75 to 150 atoms): 143 to 413 s each on 32 vCPUs (AMD EPYC 9755).", "r²SCAN transmission in our DFT code, 2 runs (117 to 234 atoms): 165 to 475 s each on one H100.", "PBEsol transmission in our DFT code, 2 runs (117 to 234 atoms): 128 to 398 s each on one H100.", "LAK transmission in our DFT code, 2 runs (117 to 234 atoms): 230 to 668 s each on one H100.", "PBEsol+SOC transmission in our DFT code, 4 runs (39 to 234 atoms): 79 to 2,319 s each on one H100.", "r²SCAN transmission in our DFT code, 2 runs (39 atoms): 415 to 1,809 s each on 16 vCPUs (Intel Xeon).", "PBEsol transmission in our DFT code, 2 runs (39 atoms): 251 to 2,191 s each on 16 vCPUs (AMD EPYC, Intel Xeon).", "LAK transmission in our DFT code, 2 runs (39 atoms): 623 to 1,142 s each on 16 vCPUs (AMD EPYC, AMD EPYC 9755).", "r²SCAN relaxation of a bicrystal and its third vector, in our DFT code, 4 runs (20 to 60 atoms): 28 to 113 s each on 16 vCPUs (AMD EPYC, Intel Xeon)."]}